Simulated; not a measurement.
{"formula": "AlSiTe3", "space_group": "P-31m", "property": "band gap", "method": {"name": "HSE06, without phonons or spin–orbit coupling, but for the values that name the coupling", "program": "dft", "known_error": "In our tests on 150 semiconductors to which it gave 1 to 4 eV, HSE06 missed the measured gap by 0.3 eV on average, and was up to about 1 eV too narrow in ionic ones."}, "notes": ["HSE06's band edges were sought on its k-mesh, at points where the ground state's bands lie at or near their edges, and where its own levels pointed to a narrower gap. So a place that symmetry doesn't fix is usually taken from those bands, and is only rough.", "The change that spin–orbit coupling makes to the gap is from HSE06 made self-consistent with it.", "In our tests on 16 gaps under 4 eV, HSE06 with the coupling was 0.2 eV narrower than measured on average, and it can be 1 eV narrower in an ionic crystal.", "Coordinates of k are in the reciprocal axes of the conventional cell."], "structure": {"cell": {"a": 6.863, "c": 7.15}, "sites": [["Al", "2c", "1/3", "2/3", 0], ["Si", "2e", 0, 0, 0.1595], ["Te", "6k", 0.3541, 0, 0.2475]], "relaxed_in": "r²SCAN+rVV10", "starting_structure": "a calculated one from the Materials Project"}, "values": {"band_gap_eV": 1.69, "gap_type": "indirect", "valence_top_at": "K", "conduction_bottom_at": "near k = (0.63, −0.27, 0.32)", "least_direct_gap_eV": 1.87, "least_direct_gap_at": "near k = (0.64, −0.29, 0.25)", "band_gap_with_spin_orbit_eV": 1.46, "least_direct_gap_with_spin_orbit_eV": 1.64}, "ground_state": {"method": "r²SCAN+rVV10", "program": "dft", "energy_above_hull_meV_per_atom": 0, "band_gap_eV": 1.39, "band_gap_with_spin_orbit_eV": 1.21, "magnetic_order": "none"}, "notes_on_the_results": {"notes": ["At their nearest, the two edges' k-points lie 0.28 Å⁻¹ apart."]}, "run_times": {"this_property": ["HSE06 single point with band energies, 2 runs (10 atoms, bands at 3 k-points): 20 s (3×3×3 k-mesh) and 32 s (4×4×4 k-mesh) on 16 vCPUs (AMD EPYC).", "HSE06+SOC single point with band energies (10 atoms, 3×3×3 k-mesh, bands at 3 k-points): 2.6 min on 16 vCPUs (AMD EPYC).", "Together these used 55 vCPU-minutes."]}}